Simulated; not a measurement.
{"formula": "Cs3AcTa2O8", "space_group": "P-3m1", "property": "spin–orbit splittings at the band edges", "method": {"name": "r²SCAN with spin–orbit coupling", "program": "dft", "known_error": "In our tests on 11 semiconductors with no atom heavier than tellurium, r²SCAN's split-off energies were typically 5% under the measured ones (in Carrier and Wei, arXiv:cond-mat/0403409), while its gaps are usually too narrow, and its spin splittings have had only one test against measurement (Sakano et al., arXiv:1205.3005)."}, "notes": ["The bands, and so the gap, were made self-consistent with spin–orbit coupling, with no atom moved.", "The crystal has an inversion, which with time reversal keeps every level twofold, so no band's spins are split.", "The remaining notes are on the crystal's structure and ground state.", "In a wide-gap oxide of Ti, V, Nb, Ta, Mo or W, the gap in r²SCAN is typically 0 to 15% below the measured edge of absorption, by our tests."], "structure": {"cell": {"a": 6.542, "c": 8.451}, "sites": [["Cs", "1a", 0, 0, 0], ["Cs", "2d", "1/3", "2/3", 0.2954], ["Ac", "1b", 0, 0, 0.5], ["Ta", "2d", "1/3", "2/3", 0.7508], ["O", "2d", "1/3", "2/3", 0.9642], ["O", "6i", 0.1777, 0.8223, 0.676]], "relaxed_in": "r²SCAN", "starting_structure": "a calculated one from the Alexandria database"}, "values": {"r²SCAN_gap_without_the_coupling_eV": 4.95, "r²SCAN_gap_with_the_coupling_eV": 4.95, "valence_top_at": "M", "conduction_bottom_at": "Γ", "valence_spin_splitting_meV": 0, "valence_spin_splitting_coefficient_α_eV_Å": 0, "conduction_spin_splitting_meV": 0, "conduction_spin_splitting_coefficient_α_eV_Å": 0}, "ground_state": {"method": "r²SCAN", "program": "dft", "energy_above_hull_meV_per_atom": 25, "magnetic_order": "none"}, "notes_on_the_results": {"notes": ["Without the coupling, neither edge is a threefold level that lies clear of the other bands, so no split-off energy is given."]}, "run_times": {"this_property": ["r²SCAN+SOC single point with band energies (14 atoms, 36 k-points, with a search for the band edges over many further k-points): 5.0 min on 16 vCPUs (Intel Xeon)."]}}